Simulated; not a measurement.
{"material": "amorphous Ga₁₉Se₈₁", "family": "selector and phase-change alloys", "design": {"base": "Se", "second": "Ga", "second_percent": 19, "third": null, "third_percent": 0, "fourth": null, "fourth_percent": 0}, "nominal_atomic_percent": {"Ga": 19.0, "Se": 81.0}, "method": "One cell of this glass, which learned potentials quenched from the melt and DFT then relaxed. One cell's values scatter about the glass's. The melts were cooled under a load, which was chosen to bring six trial glasses near their measured densities. So fast a quench leaves more disorder than a real glass has, and the composition may really crystallise or unmix. VASP then calculated the cells in r²SCAN+rVV10 at one k-point, without spin. A cell counts as relaxed if no force is over 0.15 eV/Å. A learned potential proposes how the ions follow a strain or a field, and directions in which it slides are pinned. That can leave one cell's modulus a fifth too high. The moduli are Voigt's averages, an upper bound. Neighbours are counted within 0.4 Å of the sum of their covalent radii but not across four-membered rings, and their means are over the atoms. The mean bond length averages each kind of bond's median. The formation energy is from the elements' crystals and molecules, whose runs had their own cutoff and k-meshes, with no correction. The electrons' responses are plain r²SCAN's. The spectrum is of independent electrons on a finer mesh, with the empty bands raised by HSE06's shift. Tauc's line is fitted where α is 100,000 to 400,000 per cm. The index is at 1550 nm, from that spectrum alone. The index leaves out the defects' absorption, below the Tauc gap or under 0.25 eV in r²SCAN. A nearly gapless cell's index can be a fifth from the others'.", "check_against_measurements": {"summary": "Against measurements on chalcogenide films and glasses, this method's mean error, and its root-mean-square error in a change, were: density 3% low and 4% (32 cases, and 1 with no value); Young's modulus 14% low and 20% (32 cases); index 7% high and 11% (18 cases); dielectric constant κ 4% high and 24% (8 cases, and 2 with no value); Tauc gap 22% low and 29% (27 cases). Over amorphous materials of all sorts, they were 1% high and 2% for 50 bond lengths, and 1% high and 13% for 53 coordination numbers. Between like materials the Tauc gap did no better than predicting no change. There were too few cases to judge dielectric constant κ. No formation energy or thermal conductivity was compared.", "properties": {"density": {"bar": "met", "least_change_taken_as_resolved": "10%"}, "Young's modulus": {"bar": "missed, with an error in a change of 20%, against a bar of 13% and 44% for predicting no change", "least_change_taken_as_resolved": "22%"}, "refractive index": {"bar": "missed, with an error in a change of 11%, against a bar of 3.5% and 22% for predicting no change", "least_change_taken_as_resolved": "13%"}, "mean bond length": {"bar": "missed, with an error in a change of 2.7% among films, against a bar of 2% and 22% for predicting no change", "least_change_taken_as_resolved": "4%"}, "mean coordination number": {"bar": "missed, with an error in a change of 13% (15% among films), against a bar of 10% and 69% for predicting no change", "least_change_taken_as_resolved": "17%"}}, "failed": {"Tauc gap, between like materials": "an error in a change of 29%, against a bar of 9% and 24% for predicting no change"}}, "atoms_in_the_cell": {"Ga": 20, "Se": 83}, "density_g_per_cm3": 4.463, "youngs_modulus_gpa": 18.081, "mean_coordination": 2.602, "mean_bond_length_angstrom": 2.406, "formation_energy_ev_per_atom": -0.225, "bulk_modulus_gpa": 14.6, "shear_modulus_gpa": 6.989, "failures": [], "structure_from_the_learned_potential": {"cubic_cell_side_angstrom": 14.268, "positions_angstrom": {"Ga": [[10.71, 14.007, 0.311], [3.014, 14.118, 12.962], [4.472, 0.36, 9.304], [9.017, 1.445, 3.581], [10.34, 2.633, 6.788], [12.883, 8.16, 6.129], [3.529, 5.35, 3.391], [2.7, 7.249, 6.329], [4.762, 2.02, 0.063], [9.865, 6.655, 1.871], [5.492, 0.838, 3.095], [13.603, 11.517, 4.699], [5.473, 8.406, 4.745], [10.315, 3.251, 10.547], [12.059, 0.247, 3.671], [7.722, 1.604, 8.623], [1.712, 10.662, 6.292], [0.029, 5.326, 4.379], [2.74, 3.133, 11.357], [6.811, 2.68, 11.427]], "Se": [[3.82, 9.237, 0.914], [8.698, 4.761, 1.018], [0.361, 6.487, 6.44], [12.779, 14.209, 10.7], [3.659, 0.27, 4.496], [1.965, 4.544, 9.573], [3.692, 13.732, 2.217], [9.003, 7.585, 3.906], [1.76, 12.964, 7.198], [9.097, 12.127, 9.435], [12.479, 11.979, 10.954], [6.513, 11.735, 5.762], [13.553, 7.1, 2.655], [9.024, 2.599, 12.584], [4.506, 12.354, 8.571], [9.148, 5.101, 9.588], [10.105, 1.434, 8.928], [12.646, 8.386, 12.419], [13.39, 8.557, 10.22], [1.498, 11.22, 11.438], [13.53, 10.328, 6.913], [3.416, 9.913, 11.153], [3.111, 7.137, 0.149], [12.276, 4.623, 13.109], [5.811, 2.919, 1.964], [1.567, 2.955, 7.653], [8.744, 4.268, 6.201], [7.921, 11.823, 13.919], [12.164, 4.262, 4.592], [0.023, 0.818, 4.323], [10.177, 11.451, 11.434], [5.921, 7.868, 11.522], [9.807, 8.45, 0.294], [10.334, 0.625, 5.489], [4.934, 3.666, 12.486], [12.62, 3.554, 10.994], [6.826, 7.087, 3.175], [6.733, 0.856, 6.64], [8.252, 3.689, 3.953], [9.559, 0.249, 12.482], [7.73, 5.841, 13.378], [11.974, 5.421, 1.98], [9.56, 7.096, 12.642], [5.299, 14.102, 13.581], [13.764, 6.399, 13.113], [6.644, 0.457, 10.493], [7.654, 8.42, 10.021], [2.992, 9.193, 7.607], [1.445, 3.484, 13.311], [10.718, 11.522, 7.828], [13.496, 0.84, 12.867], [4.48, 5.506, 1.186], [4.596, 6.471, 10.134], [6.566, 11.122, 1.431], [13.702, 2.161, 8.002], [4.998, 11.577, 10.757], [9.704, 10.129, 6.254], [7.085, 3.933, 9.302], [1.815, 12.143, 13.563], [11.738, 12.162, 3.402], [13.037, 13.401, 0.042], [2.332, 1.659, 0.351], [9.924, 11.797, 0.869], [6.506, 7.636, 6.763], [2.527, 0.781, 10.715], [1.559, 4.051, 3.216], [2.538, 6.63, 11.184], [12.159, 8.57, 3.85], [4.662, 1.773, 7.382], [12.36, 3.936, 7.052], [3.206, 7.685, 4.022], [1.416, 10.781, 3.93], [3.821, 5.165, 6.937], [8.639, 11.642, 4.763], [10.922, 1.557, 1.951], [6.653, 9.505, 8.235], [7.563, 13.988, 2.894], [5.029, 10.692, 4.293], [12.314, 6.69, 9.242], [11.015, 7.43, 7.438], [13.984, 13.56, 6.134], [5.142, 4.665, 5.064], [6.162, 8.897, 0.836]]}}, "structure_relaxed_by_dft": {"cubic_cell_side_angstrom": 14.354, "positions_angstrom": {"Ga": [[10.708, 14.047, 0.329], [2.886, 14.236, 13.097], [4.499, 0.508, 9.509], [9.05, 1.6, 3.625], [10.455, 2.605, 6.856], [12.987, 8.207, 6.172], [3.51, 5.094, 3.623], [2.588, 7.583, 6.165], [4.818, 1.839, 0.015], [10.012, 6.77, 1.86], [5.401, 0.774, 3.253], [13.582, 11.623, 4.761], [5.466, 8.311, 4.449], [10.444, 3.263, 10.607], [12.011, 0.211, 3.705], [7.747, 1.737, 8.663], [1.579, 10.917, 6.344], [14.348, 5.324, 4.44], [2.764, 3.19, 11.562], [6.938, 2.719, 11.572]], "Se": [[3.754, 8.981, 0.49], [8.915, 4.785, 1.086], [0.43, 6.526, 6.507], [13.009, 14.027, 10.721], [3.528, 0.367, 4.576], [2.044, 4.691, 9.793], [3.615, 13.846, 2.271], [8.926, 7.774, 3.799], [1.492, 13.161, 7.365], [9.245, 12.305, 9.617], [12.617, 11.836, 11.105], [6.32, 11.869, 5.549], [13.717, 7.105, 2.666], [9.16, 2.58, 12.684], [4.399, 12.659, 8.537], [9.305, 5.178, 9.728], [10.13, 1.439, 9.002], [12.794, 8.282, 12.476], [13.537, 8.363, 10.269], [2.041, 11.369, 11.183], [13.542, 10.389, 6.967], [3.989, 10.139, 11.271], [3.102, 6.941, 13.941], [12.34, 4.509, 13.179], [6.0, 2.83, 1.909], [1.755, 3.255, 7.93], [8.843, 4.269, 6.368], [7.906, 11.769, 13.966], [12.172, 4.368, 4.56], [14.181, 0.873, 4.461], [10.293, 11.35, 11.512], [6.385, 7.663, 11.616], [9.973, 8.508, 0.225], [10.25, 0.627, 5.517], [5.026, 3.62, 12.679], [12.768, 3.54, 11.039], [6.898, 7.072, 2.876], [6.643, 1.007, 6.72], [8.464, 3.888, 4.065], [9.58, 0.217, 12.589], [7.895, 5.773, 13.511], [12.078, 5.445, 2.037], [9.711, 7.045, 12.731], [5.214, 13.999, 13.588], [13.835, 6.285, 13.275], [6.704, 0.532, 10.573], [7.749, 8.619, 9.871], [2.963, 9.422, 7.547], [1.514, 3.566, 13.53], [10.587, 11.637, 7.84], [13.448, 0.781, 12.911], [4.755, 4.872, 1.584], [4.666, 6.464, 10.553], [6.4, 11.211, 1.356], [13.985, 2.314, 8.025], [5.677, 11.555, 10.141], [9.496, 10.141, 6.377], [7.198, 4.053, 9.503], [1.657, 12.215, 13.332], [11.711, 12.205, 3.456], [13.044, 13.471, 0.082], [2.399, 1.678, 0.469], [9.811, 11.866, 0.969], [6.294, 7.548, 6.647], [2.495, 0.883, 10.847], [1.496, 3.889, 3.421], [2.731, 7.329, 11.619], [12.386, 8.626, 3.85], [4.577, 1.866, 7.554], [12.482, 3.945, 7.072], [3.188, 7.528, 3.836], [1.368, 11.061, 3.989], [4.482, 5.998, 7.065], [8.517, 11.66, 4.831], [10.938, 1.546, 1.968], [6.16, 9.572, 8.529], [7.534, 0.02, 2.661], [4.969, 10.594, 4.082], [12.323, 6.581, 9.261], [11.103, 7.475, 7.454], [13.821, 13.706, 6.274], [4.994, 4.445, 5.408], [6.167, 8.983, 0.676]]}}, "run_times": ["melt and quench on a learned NEP in LAMMPS, and an anneal on PET-MAD-S 1.6, 6 runs (97 to 104 atoms): 1,029 to 1,109 s each on 4 vCPUs (AMD EPYC).", "r²SCAN+rVV10 relaxation in VASP, 6 runs (97 to 104 atoms): 1,096 to 3,452 s each on 16 vCPUs (AMD EPYC, Intel Xeon).", "a step, with no result, 4 runs: 70 to 165 s each on 16 vCPUs (AMD EPYC, Intel Xeon).", "r²SCAN+rVV10 elastic constants in VASP, 5 runs (97 to 104 atoms): 875 to 1,368 s each on 16 vCPUs (AMD EPYC, Intel Xeon).", "HSE06 levels in VASP, 4 runs (97 to 104 atoms): 242 to 691 s each on 16 vCPUs (AMD EPYC, Intel Xeon).", "r²SCAN optical spectrum in VASP, 4 runs (97 to 104 atoms): 510 to 854 s each on 16 vCPUs (AMD EPYC).", "r²SCAN+rVV10 elastic constants in VASP, with no result: 409 s on 16 vCPUs (AMD EPYC)."]}